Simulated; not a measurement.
{"formula": "C14H10Cl2N4", "space_group": "C2/c", "property": "band gap", "method": {"name": "HSE06, without phonons or spin–orbit coupling, but for the values that name the coupling", "program": "dft", "known_error": ""}, "notes": ["Coordinates of k are in the reciprocal axes of the conventional cell."], "values": {"band_gap_eV": 3.49, "gap_type": "indirect", "valence_top_at": "Γ", "conduction_bottom_at": "zone-boundary point k = (1, 0, 0)", "least_direct_gap_eV": 3.55, "least_direct_gap_at": "Γ", "band_gap_with_spin_orbit_eV": 3.49}, "structure": {"cell": {"a": 16.114, "b": 9.038, "c": 10.43, "beta": 123.24}, "sites": [["C", "8f", 0.0973, 0.0067, 0.3333], ["C", "8f", 0.0909, 0.4504, 0.9504], ["C", "8f", 0.1284, 0.4428, 0.3995], ["C", "8f", 0.1549, 0.355, 0.0687], ["C", "8f", 0.2042, 0.0223, 0.9103], ["C", "8f", 0.2299, 0.4309, 0.4677], ["C", "8f", 0.2435, 0.1305, 0.8624], ["H", "8f", 0.0116, 0.4383, 0.8967], ["H", "8f", 0.0768, 0.0291, 0.1219], ["H", "8f", 0.0794, 0.3676, 0.3074], ["H", "8f", 0.126, 0.2685, 0.1058], ["H", "8f", 0.2395, 0.1517, 0.5703], ["N", "8f", 0.0447, 0.0522, 0.1811], ["N", "8f", 0.0558, 0.0022, 0.4086], ["Cl", "8f", 0.1649, 0.2547, 0.7198]], "relaxed_in": "r²SCAN+rVV10", "starting_structure": "a measured one from the Crystallography Open Database"}, "ground_state": {"method": "r²SCAN+rVV10", "program": "dft", "energy_above_hull_meV_per_atom": 366, "band_gap_eV": 2.55, "magnetic_order": "none"}, "notes_on_the_results": {"notes": ["Spin–orbit coupling doesn't change the gap in r²SCAN on this structure, and so is taken not to change HSE06's.", "The remaining notes are on the crystal's structure and ground state.", "Its volume ends 6% smaller than in the measured structure from which it began. The calculation leaves out thermal and zero-point expansion."]}, "run_times": {"this_property": ["HSE06 single point with band energies (60 atoms, 16 k-points, bands at 3 k-points): 29 s on 32 vCPUs (AMD EPYC).", "r²SCAN single point, 2 runs (60 atoms): 9 s (16 k-points) and 25 s (72 k-points) on 16 vCPUs (Intel Xeon).", "r²SCAN single point with band energies, 2 runs (60 atoms, 16 k-points): 9 s (bands at 10 k-points) and 26 s (bands at 46 k-points) on 16 vCPUs (Intel Xeon).", "r²SCAN+SOC single point with band energies (60 atoms, 16 k-points, with a search for the band edges over many further k-points): 33 s on 16 vCPUs (Intel Xeon).", "Together these used 43 vCPU-minutes.", "Of these, the runs added for a study of the band edges with spin–orbit coupling (methods run: r²SCAN, r²SCAN+SOC) used 27 vCPU-minutes.", "A calculation may also rest on runs that weren't added for it."]}}